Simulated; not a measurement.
{"material": "NbCo₂ on 4H-SiC(0001)", "family": "contacts to silicon carbide", "design": {"semiconductor": "4H-SiC", "face": "(0001)", "contact": "NbCo2"}, "method": "Our DFT code. The contact is strained by up to 7% to fit the semiconductor's face, in up to eight orientations. For each, the learned potential PET-MAD searches where the two crystals end and how their outer atoms lie. Cells are ranked by its interface energy plus its energy for straining 1 nm of the contact. The lowest four, of those within 0.4 J/m² of the lowest, are relaxed in r²SCAN with PAW at 480 eV. Each alternates semiconductor and contact, with no vacuum and two interfaces, which are searched separately. Unless the face is polar, its barrier is the mean of the two. The electrostatic potential in the semiconductor's middle places the bulk's HSE06 band edges against r²SCAN's Fermi level, and the result is the mean over the cells. A cell's k-mesh is shifted to leave out the zone's centre and its other high-symmetry points, so that r²SCAN's narrow gap holds the Fermi level back less. VASP supplied the edges' small steps from the k-mesh to the true extrema, and the valence edge's rise by spin–orbit coupling.", "check_against_measurements": {"summary": "This method failed its comparison with measurements on such contacts. Against 8 published barriers of cleanly laid or reacted contacts on bare 6H-SiC, it was 0.39 eV off (root mean square), and 0.18 eV too high on average. Seven more, on oxygen-covered 3C-SiC, were 0.71 eV too low. Over all 15, the difference between two contacts was 0.51 eV off, which is worse than the 0.41 eV of predicting none, and had the right sign in only 12 of 23 pairs that differ by 0.2 eV or more. Most compounds, and interface energies, are unchecked. The calculated gaps are 0.11 to 0.14 eV under the measured ones in Hara's thesis (Kyoto University). So these values are this method's, and aren't known to be a real contact's.", "properties": {}}, "no_result": "2 of its 2 cells gave no result, as their electrons didn't reach self-consistency, their distances or energies were impossible, or their runs were lost.", "run_times": ["structure search with the learned potential PET-MAD, 2 runs (190 to 246 atoms): 829 to 1,361 s each on 16 vCPUs (AMD EPYC)."]}